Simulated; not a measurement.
{"conductor": "CoSi2 (fluorite)", "space_group": "Fm-3m (225)", "shape": "a free-standing (100) film with both faces ending in Si", "atoms_in_the_bare_cut's_repeat": "Co2Si6", "cover_on_the_upper_face": "N", "nominal_thickness_nm_at_r²SCAN's_lattice": 0.71, "series": ["The (100) films of CoSi2 (fluorite) with both faces ending in Si, with N on the upper face", "Covers on the 0.71 nm (100) film of CoSi2 (fluorite) with both faces ending in Si"], "about": "The ballistic conductance counts the channels that are open along the current, with the atoms at rest. It's the most that this perfect periodic structure could pass, with ideal contacts, and isn't a resistivity: a real line conducts far less once it's longer than a mean free path, and roughness can scatter its surface's states most.", "method": "Plane-wave PAW DFT in VASP, in r²SCAN, PBEsol and RPBE, at 450 eV, with the datasets N, Si and Co, about 13 Å of vacuum and no dipole correction. The structure is r²SCAN's, and in PBEsol and RPBE it's scaled evenly to that method's own bulk volume, without being relaxed again. The self-consistent run, which gives the work function, has a Gaussian smearing of 0.06 eV, and k-points that span 60 Å or more. In its fixed potential we took the bands and their slopes at 411 k-points in r²SCAN, on a mesh that is 2 times as fine near the Fermi level. Our own script then continued each level linearly across its cell of that mesh, found the chemical potential at 300 K, and averaged the number of open channels over the electrons' energies. The bulk's values are calculated likewise, along the same direction. The nominal thickness is that of a layer that holds the conductor's atoms at the bulk's mean volume for an atom. The adsorption energy is over the bare film and half of a molecule of N2, at 0 K and with no zero-point energy, so a negative one binds. 1 fΩ m² is 10⁻¹⁵ Ω m², and one quantum is 77.5 µS.", "structure_found_by": "It's a flat cut through the crystal. It keeps r²SCAN's bulk lattice along its plane, in the shortest repeat. PBEsol relaxed all its atoms, both as cut and from a shaken start with no symmetry. The shaken one ended no lower, to within 5 meV, so r²SCAN then relaxed the other. Longer repeats and other packings weren't searched, so it needn't be the lowest form, and a real film might reconstruct or break up. One N atom in each repeat was then set on the upper face at 6 places in turn, and the whole film was shaken and relaxed in PBEsol. Those ended up to 0.96 eV apart, and r²SCAN relaxed the lowest, in any symmetry that it nearly had and that cost it no energy. Other coverages, other orders and starts beneath the face weren't tried. The cover has one atom in each repeat of the bare film, or 7.1 per nm². It's perfectly ordered, so it changes the bands but scatters nothing. Its atoms lie 3.8 Å apart, in rows that are 3.8 Å apart and run at 0° to [011] and 45° to [001]. r²SCAN's relaxation has 0.1 eV of smearing, and k-points that span 40 Å or more. With those it also tried a start with parallel moments and one with mixed signs. No moment of 0.1 μB stayed that lowers the cell by 3 meV, so the final runs start with no spin.", "tests": "Our sums gave free electrons' exact conductance within 1% in one, two and three dimensions, but they can miscount at a node or a small gap, usually upwards, unless the mesh there is very fine. Several metals' bulk conductances are within about 1% of those that a second code, our DFT code, gave by another method, and CoSi's and CuAl2's within 3%. A finer mesh moved most tested bulks' by at most about 1%. In seven films, of Cu, Ru, Mo, NiAl, MoP, CoSi and NbAs, a cutoff of 600 eV, 5 Å more vacuum, denser k-points or a finer mesh for the bands moved r²SCAN's conductance by at most 1.1%, its excess energy by 0.4% and its work function by 0.03 eV (0.7%). ", "lab_check": "The conductance hasn't been checked against measurements. The work functions missed our check, on 24 clean faces of ten elements, in films of 1.5 nm or more, against Derry, Kern and Worth's recommended values (as arXiv:1902.07811 quotes them). On average r²SCAN's were 0.28 eV (5.9%) off, PBEsol's 0.20 eV (4.2%) and RPBE's 0.41 eV (8.7%), mostly too low, where our mark was 5%. Their changes between faces were 38 to 43% off, against a mark of 35%, though about 89% had the right sign.", "results": {"r²SCAN": {"ballistic_conductance_along": {"[011]": {"in_quanta_of_2e2_over_h_per_nm_of_width": 4.66, "per_area_of_the_cross_section_per_fOhm_m2": 0.51, "the_bulk's_per_fOhm_m2": 0.799, "over_the_bulk's": 0.638, "over_the_bare_film's": 0.65, "quanta_with_the_chemical_potential_shifted_by_eV": {"-0.2": 4.43, "-0.1": 4.27, "+0.1": 4.44, "+0.2": 4.62}, "conductivity_over_the_bulk's_if_all_states_had_one_lifetime": 0.505}, "[001]": {"in_quanta_of_2e2_over_h_per_nm_of_width": 5.08, "per_area_of_the_cross_section_per_fOhm_m2": 0.556, "the_bulk's_per_fOhm_m2": 0.793, "over_the_bulk's": 0.702, "over_the_bare_film's": 0.632, "quanta_with_the_chemical_potential_shifted_by_eV": {"-0.2": 4.94, "-0.1": 4.81, "+0.1": 4.78, "+0.2": 4.74}, "conductivity_over_the_bulk's_if_all_states_had_one_lifetime": 0.495}}, "density_of_states_at_the_chemical_potential_per_eV_and_atom_of_the_conductor": 0.309, "the_bulk's_density_of_states": 0.32, "mean_of_the_two_faces'_work_functions_eV": 4.85, "adsorption_energy_eV_per_atom": -0.9}, "PBEsol": {"lengths_scaled_by": 0.9999, "ballistic_conductance_along": {"[011]": {"in_quanta_of_2e2_over_h_per_nm_of_width": 5.04, "per_area_of_the_cross_section_per_fOhm_m2": 0.551, "the_bulk's_per_fOhm_m2": 0.804, "over_the_bulk's": 0.685, "over_the_bare_film's": 0.743, "quanta_with_the_chemical_potential_shifted_by_eV": {"-0.2": 4.83, "-0.1": 4.54, "+0.1": 4.59, "+0.2": 4.72}, "conductivity_over_the_bulk's_if_all_states_had_one_lifetime": 0.507}, "[001]": {"in_quanta_of_2e2_over_h_per_nm_of_width": 5.35, "per_area_of_the_cross_section_per_fOhm_m2": 0.585, "the_bulk's_per_fOhm_m2": 0.806, "over_the_bulk's": 0.726, "over_the_bare_film's": 0.717, "quanta_with_the_chemical_potential_shifted_by_eV": {"-0.2": 5.4, "-0.1": 5.01, "+0.1": 4.88, "+0.2": 4.94}, "conductivity_over_the_bulk's_if_all_states_had_one_lifetime": 0.495}}, "density_of_states_at_the_chemical_potential_per_eV_and_atom_of_the_conductor": 0.374, "the_bulk's_density_of_states": 0.337, "mean_of_the_two_faces'_work_functions_eV": 4.87, "adsorption_energy_eV_per_atom": -0.94}, "RPBE": {"lengths_scaled_by": 1.0134, "ballistic_conductance_along": {"[011]": {"in_quanta_of_2e2_over_h_per_nm_of_width": 5.23, "per_area_of_the_cross_section_per_fOhm_m2": 0.565, "the_bulk's_per_fOhm_m2": 0.783, "over_the_bulk's": 0.721, "over_the_bare_film's": 0.847, "quanta_with_the_chemical_potential_shifted_by_eV": {"-0.2": 4.85, "-0.1": 4.9, "+0.1": 4.45, "+0.2": 4.53}, "conductivity_over_the_bulk's_if_all_states_had_one_lifetime": 0.533}, "[001]": {"in_quanta_of_2e2_over_h_per_nm_of_width": 5.45, "per_area_of_the_cross_section_per_fOhm_m2": 0.588, "the_bulk's_per_fOhm_m2": 0.787, "over_the_bulk's": 0.747, "over_the_bare_film's": 0.791, "quanta_with_the_chemical_potential_shifted_by_eV": {"-0.2": 5.4, "-0.1": 5.3, "+0.1": 4.81, "+0.2": 4.9}, "conductivity_over_the_bulk's_if_all_states_had_one_lifetime": 0.511}}, "density_of_states_at_the_chemical_potential_per_eV_and_atom_of_the_conductor": 0.404, "the_bulk's_density_of_states": 0.354, "mean_of_the_two_faces'_work_functions_eV": 4.8, "adsorption_energy_eV_per_atom": -0.42}}, "agreement_on_the_conductance_per_area": {"[011]": {"range_across_methods_as_percent_of_their_mean": 10, "it_is": "below the bulk's in every method"}, "[001]": {"range_across_methods_as_percent_of_their_mean": 5, "it_is": "below the bulk's in every method"}}, "inside_the_film": {"about": "In r²SCAN. The shares of the conductance along [011] weigh each state by its projections on the atoms' spheres, which favour d orbitals.", "layers": 5, "spacings_of_the_top_layers_in_the_bulk_and_here_A": [[1.328, 1.142], [1.328, 1.418], [1.328, 1.295]], "the_cover": {"atoms_per_nm2": 7.1, "height_over_the_conductor's_highest_atom_A": 0.86, "bonds_within_1.25_times_its_shortest_A": {"Si": [1.76, 1.76]}, "percent_of_the_conductance": 2.3}, "percent_of_the_conductance_by_layer_from_the_top": [["Si2", 4.6], ["Co", 16.7], ["Si2", 6.2], ["Co", 44.1], ["Si2", 26.1]]}, "structure_in_r²SCAN": {"repeat_A": [[3.757, 0.0, 0.0], [0.0, 3.757, 0.0]], "currents'_directions": {"[011]": [1.0, 0.0, 0.0], "[001]": [0.707, 0.707, 0.0]}, "atoms_A": [["Si", 3.644, 1.82, 7.587], ["Si", 1.759, -0.052, 7.587], ["Co", 1.766, 1.827, 8.918], ["Si", 1.763, -0.052, 10.213], ["Si", 3.644, 1.823, 10.213], ["Co", 3.632, -0.064, 11.631], ["Si", 3.772, 1.848, 12.772], ["Si", 1.787, 0.076, 12.772], ["N", 1.538, 1.599, 13.629]]}, "run_times": ["r²SCAN relaxation of a bulk crystal, in VASP, 4 runs (2 to 3 atoms): 14 to 49 s each on 16 vCPUs (AMD EPYC, Intel Xeon).", "r²SCAN bands of a bulk crystal, in VASP (3 atoms): 301 s on 32 vCPUs (AMD EPYC).", "PBEsol relaxation of a bulk crystal, in VASP, 4 runs (2 to 3 atoms): 5 to 26 s each on 16 vCPUs (AMD EPYC, Intel Xeon).", "PBEsol bands of a bulk crystal, in VASP (3 atoms): 138 s on 32 vCPUs (AMD EPYC).", "RPBE relaxation of a bulk crystal, in VASP, 4 runs (2 to 3 atoms): 9 to 20 s each on 16 vCPUs (AMD EPYC, Intel Xeon).", "RPBE bands of a bulk crystal, in VASP (3 atoms): 169 s on 32 vCPUs (AMD EPYC).", "PBEsol relaxation of a film, in VASP, 9 runs (8 to 9 atoms): 34 to 990 s each on 16 vCPUs (AMD EPYC, Intel Xeon).", "r²SCAN relaxation of a film, in VASP, 2 runs (8 to 9 atoms): 203 to 751 s each on 16 vCPUs (AMD EPYC).", "r²SCAN single point of a film, in VASP, 5 runs (8 to 9 atoms): 85 to 497 s each on 16 vCPUs (AMD EPYC, Intel Xeon).", "r²SCAN bands of a film, in VASP, 2 runs (8 to 9 atoms): 647 to 1,380 s each on 16 vCPUs (AMD EPYC).", "r²SCAN single point of a bulk crystal, in VASP, 2 runs (2 to 3 atoms): 27 to 85 s each on 16 vCPUs (AMD EPYC).", "PBEsol bands of a film, in VASP, 2 runs (8 to 9 atoms): 409 to 462 s each on 16 vCPUs (AMD EPYC).", "PBEsol single point of a bulk crystal, in VASP, 2 runs (2 to 3 atoms): 9 to 26 s each on 16 vCPUs (AMD EPYC, Intel Xeon).", "RPBE bands of a film, in VASP, 2 runs (8 to 9 atoms): 422 to 800 s each on 16 vCPUs (AMD EPYC).", "RPBE single point of a bulk crystal, in VASP, 2 runs (2 to 3 atoms): 9 to 27 s each on 16 vCPUs (AMD EPYC).", "r²SCAN relaxation of a molecule, in VASP, 2 runs (2 atoms): 21 to 35 s each on 16 vCPUs (AMD EPYC).", "r²SCAN single point of a molecule, in VASP (2 atoms): 20 s on 16 vCPUs (AMD EPYC).", "PBEsol single point of a film, in VASP (8 atoms): 62 s on 16 vCPUs (AMD EPYC).", "PBEsol relaxation of a molecule, in VASP, 2 runs (2 atoms): 8 to 25 s each on 16 vCPUs (AMD EPYC, Intel Xeon).", "PBEsol single point of a molecule, in VASP (2 atoms): 11 s on 16 vCPUs (AMD EPYC).", "RPBE single point of a film, in VASP (8 atoms): 43 s on 16 vCPUs (Intel Xeon).", "RPBE relaxation of a molecule, in VASP, 2 runs (2 atoms): 7 to 18 s each on 16 vCPUs (AMD EPYC, Intel Xeon).", "RPBE single point of a molecule, in VASP (2 atoms): 19 s on 16 vCPUs (AMD EPYC)."]}